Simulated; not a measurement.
{"formula": "FePd3", "space_group": "Pmmn", "property": "Bader charges", "method": {"name": "r²SCAN, with Bader's analysis of the density", "program": "our DFT code", "known_error": "In our tests on over 100 crystals, our DFT code's and VASP's mean charges of an element differed by 0.01 e in the median, and by about 0.3 e at most, in perchlorates, where our DFT code's match a calculation with all the electrons."}, "notes": ["A Bader charge is not an oxidation state: in a salt it's usually smaller, and in an alloy it also counts how the atoms share the space.", "Our own script averages the atoms' charges, and gives any maximum of the density on a bond between two like atoms of a non-metal or metalloid to those atoms.", "Electrons between the atoms, as in an electride, count as an atom's unless the density has a maximum there.", "The remaining notes are on the crystal's structure and ground state.", "r²SCAN puts the magnetic metals Cr, Fe and Co too low in energy beside many of their compounds, so one that has been made can seem unstable, most of all where that element is among its competing phases.", "r²SCAN can give a metal moments that are too large, or that the real one lacks, and can choose the wrong order."], "caution": "The crystal's structure or ground state is in some doubt; see the notes after the results.", "values": {"mean_charges_e": {"Fe": 0.83, "Pd": -0.28}, "mean_basin_volumes_Å3": {"Fe": 10.8, "Pd": 15.6}}, "structure": {"origin_choice": 2, "cell": {"a": 4.412, "b": 5.508, "c": 4.734}, "sites": [["Fe", "2a", 0.25, 0.25, 0.1709], ["Pd", "2b", 0.25, 0.75, 0.1633], ["Pd", "4e", 0.25, 0.001, 0.6715]], "relaxed_in": "r²SCAN", "starting_structure": "a calculated one from the Alexandria database"}, "ground_state": {"method": "r²SCAN", "program": "our DFT code", "energy_above_hull_meV_per_atom": 12, "magnetic_order": "ferromagnetic"}, "notes_on_the_results": {"notes": ["The remaining notes are on the crystal's structure and ground state.", "Another structure of this formula, one from the Materials Project in space group Pm-3m, lies 10 meV per atom below the crystal."]}, "run_times": {"this_property": ["Our DFT code, r²SCAN single point with Bader charges (8 atoms, 784 k-points, spin-polarised): 55 s on 16 vCPUs (AMD EPYC)."]}}